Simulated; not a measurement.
{"formula": "Rb2SeBr2Cl4", "space_group": "I4/mmm", "property": "orbital make-up of the electronic states", "method": {"name": "r²SCAN+rVV10, with Löwdin's projections of the states", "program": "our DFT code", "known_error": "In our tests on 61 crystals, our DFT code and VASP agreed within 0.05 eV on a centre and 1 point on a share nine times in ten, but another choice of orbitals often changes a share by 10 to 60% of itself, and typically moves a centre by 0.1 eV, or by 0.3 for an early metal's d and 0.7 for a metal's p."}, "notes": ["Our DFT code projects the states on free atoms' orbitals, made orthogonal by Löwdin's method, and our own script averages over energy, so counts and shares are approximate.", "A shell's centre is the mean energy of the middle 80% of its filled states, over all its element's atoms, and its marks are the means around their 10% and 90% points. Its count includes its share of the bonds, so a formally empty shell has one too.", "Energies are from the valence-band top, and states are counted down to −17 eV. A shell may have gaps between its marks, so its centre is a mean and needn't be a level. Weight in a distant band can pull a mark far out, and the centre too.", "The shares of the highest filled and the lowest empty state are means over any states that are degenerate with them. Those within 0.3 eV can differ, since a flatter band nearby can outweigh that state.", "The rest of the states lies in shells that aren't named, such as most elements' outer s, or in no orbital, as between the atoms. Most metals' empty p shells aren't projected on, so their neighbours' counts and shares take in part of that weight.", "These states are calculated without spin–orbit coupling, which would split Br 4p, Rb 4p and Se 4p.", "The remaining notes are on the crystal's structure and ground state.", "The gap of a halide in r²SCAN+rVV10 is typically 25 to 35% too narrow, by our tests."], "values": {"filled_shells": {"Rb 4p": {"electrons_per_atom": 6.0, "centre_eV": -9.14, "lower_mark_eV": -9.2, "upper_mark_eV": -9.1}, "Se 4p": {"electrons_per_atom": 3.1, "centre_eV": null, "lower_mark_eV": null, "upper_mark_eV": -4.5}, "Br 4p": {"electrons_per_atom": 5.4, "centre_eV": -1.32, "lower_mark_eV": -3.7, "upper_mark_eV": -0.5}, "Cl 3p": {"electrons_per_atom": 5.4, "centre_eV": -1.89, "lower_mark_eV": -4.2, "upper_mark_eV": -0.8}}, "shares_within_0.3_eV_of_the_valence_band_top_percent": {"Br 4p": 44, "Cl 3p": 44, "the rest": 12}, "shares_within_0.3_eV_of_the_conduction_band_bottom_percent": {"Se 4p": 48, "Br 4p": 26, "Cl 3p": 19, "the rest": 8}, "shares_of_the_highest_filled_state_percent": {"Br 4p": 48, "Cl 3p": 38, "the rest": 13}, "shares_of_the_lowest_empty_state_percent": {"Se 4p": 50, "Br 4p": 23, "Cl 3p": 19, "the rest": 9}}, "structure": {"cell": {"a": 7.175, "c": 10.055}, "sites": [["Rb", "4d", 0, 0.5, 0.25], ["Se", "2a", 0, 0, 0], ["Br", "4e", 0, 0, 0.2558], ["Cl", "8h", 0.2381, 0.2381, 0]], "relaxed_in": "r²SCAN+rVV10", "starting_structure": "a calculated one from the Alexandria database"}, "ground_state": {"method": "r²SCAN+rVV10", "program": "our DFT code", "energy_above_hull_meV_per_atom": 4, "magnetic_order": "none"}, "notes_on_the_results": {"notes": ["Part of Se 4p lies far down, among the s bands, which pull its lower mark down to −13.3 eV, and can pull its centre too, which comes out at −5.71 eV, so neither is given as a value.", "The highest energy at which Rb 4p holds most of the states is −9.07 eV, and the next band begins 3.65 eV above that."]}, "run_times": {"this_property": ["Our DFT code, r²SCAN+rVV10 single point with density of states (9 atoms, 5×5×5 k-mesh, 11×11×11 k-mesh for the density of states): 18 s on 16 vCPUs (Intel Xeon)."]}}